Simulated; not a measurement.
{"formula": "Ba4GaSbO8", "space_group": "Cmmm", "property": "lattice thermal conductivity", "of": {"temperature_K": 600}, "method": {"name": "the phonons' Boltzmann equation with three-phonon, four-phonon and isotope scattering, and wave-like tunnelling between branches, on forces from r²SCAN", "program": "The DFT code, phono3py 4.13 and FourPhonon 1.3, with our own scripts for the force constants", "known_error": "In our test of r²SCAN near 300 K on 7 crystals with such strongly damped phonons, it was typically a factor of 1.4 from the measured value, and mostly too low."}, "notes": ["The crystal is taken as perfectly ordered, and any mixing of its elements on one kind of site, as in a solid solution, would usually lower the conductivity, and greatly if their masses differ widely.", "The conductivity is a mean over directions, for the perfect lattice as it is at 0 K, whether or not that survives to this temperature.", "The force constants were fitted to the forces in 100 randomly displaced supercells, with Born charges found by perturbation theory with r²SCAN.", "The strongest bonds set the cubic forces' share, which says little of a loosely held atom.", "The carriers' medians are weighted by the heat that each mode carries, and that of the free path needn't be the product of the other two. These medians follow whichever modes still carry the heat, so more scattering can raise them.", "Branches are counted from the lowest at each wavevector.", "The phonons' mesh has 486 wavevectors, and a listed mode's share of the heat is that of all its equivalent wavevectors together. The modes nearest Γ also stand for the longer waves that the mesh misses, so their shares, and those of the lowest frequencies, depend on the mesh.", "Tunnelling between branches is in the conductivity, and is left out of the shares of the heat and of the medians.", "An element's sites are numbered in the order in which the structure lists them.", "Wavevectors q are in the reciprocal axes of the conventional cell. After ≡ comes the shortest equivalent one.", "The values leave out spin–orbit coupling.", "The remaining notes are on the crystal's structure and ground state.", "The gap in r²SCAN is typically 20 to 30% too narrow, by our tests."], "caution": "Some of these results are doubtful; see the notes after them.", "structure": {"cell": {"a": 5.8, "b": 13.136, "c": 5.794}, "sites": [["Ba", "4i", 0, 0.3535, 0], ["Ba", "4j", 0, 0.1435, 0.5], ["Ga", "2a", 0, 0, 0], ["Sb", "2c", 0.5, 0, 0.5], ["O", "4i", 0, 0.1468, 0], ["O", "4j", 0, 0.347, 0.5], ["O", "8o", 0.2566, 0, 0.2563]], "relaxed_in": "r²SCAN", "starting_structure": "a calculated one, made by putting other elements into a structure from the Materials Project or the Crystallography Open Database and relaxing it with the learned potential PET-OMat"}, "values": {"conductivity_W_per_m_K": 2.1, "conductivity_by_axis_W_per_m_K": {"a": 2.2, "b": 1.9, "c": 2.1}, "isotopically_pure_conductivity_W_per_m_K": 2.1, "conductivity_in_100_nm_grains_W_per_m_K": 1.7, "conductivity_by_axis_within_one_100_nm_grain_W_per_m_K": {"a": 1.8, "b": 1.5, "c": 1.8}, "frequency_below_which_heat_is_carried_in_100_nm_grains_cm-1": {"50%": 60, "90%": 362}, "percent_of_heat_by_the_lowest_three_branches_in_100_nm_grains": 63, "lattice_thermal_diffusivity_mm2_per_s": 0.83, "isochoric_heat_capacity_MJ_per_m3_K": 2.5, "heat_carriers": {"median_free_path_nm": 15, "median_speed_km_per_s": 2.5, "median_lifetime_ps": 5.3, "percent_of_heat_capacity_that_carries_half_the_heat": 0.6}, "frequency_below_which_heat_is_carried_cm-1": {"50%": 53, "90%": 294}, "percent_of_heat_by_frequency_cm-1": {"0 to 50": 47, "50 to 100": 28, "100 to 150": 7, "150 to 200": 2, "200 to 250": 3, "250 to 300": 3, "300 to 350": 1, "350 to 400": 2, "400 to 450": 2, "over 450": 4}, "percent_of_heat_by_branch": {"1": 25, "2": 25, "3": 22, "4": 1, "5": 1, "6": 1, "7 to 42": 25}, "modes_that_carry_the_most_heat": [{"branch": 1, "at": "q = (0, 1/3, 0)", "equivalent_wavevectors": 2, "frequency_cm-1": 20, "speed_km_per_s": 2.3, "lifetime_ps": 58, "percent_of_heat": 3.3}, {"branch": 2, "at": "q = (0, 1/3, 0)", "equivalent_wavevectors": 2, "frequency_cm-1": 21, "speed_km_per_s": 2.3, "lifetime_ps": 57, "percent_of_heat": 3.3}, {"branch": 1, "at": "q = (1/9, 0, 0)", "equivalent_wavevectors": 2, "frequency_cm-1": 16, "speed_km_per_s": 2.5, "lifetime_ps": 67, "percent_of_heat": 3.2}, {"branch": 3, "at": "q = (1/9, 1/3, 0)", "equivalent_wavevectors": 4, "frequency_cm-1": 53, "speed_km_per_s": 4.6, "lifetime_ps": 9.3, "percent_of_heat": 3.2}, {"branch": 3, "at": "q = (0, 1/3, 0)", "equivalent_wavevectors": 2, "frequency_cm-1": 45, "speed_km_per_s": 5.1, "lifetime_ps": 11, "percent_of_heat": 3.0}, {"branch": 3, "at": "q = (0, 1/3, 1/9)", "equivalent_wavevectors": 4, "frequency_cm-1": 53, "speed_km_per_s": 4.6, "lifetime_ps": 8.3, "percent_of_heat": 2.8}, {"branch": 1, "at": "q = (1/9, 0, 1/9)", "equivalent_wavevectors": 4, "frequency_cm-1": 23, "speed_km_per_s": 2.7, "lifetime_ps": 28, "percent_of_heat": 2.8}, {"branch": 1, "at": "q = (0, 0, 1/9)", "equivalent_wavevectors": 2, "frequency_cm-1": 16, "speed_km_per_s": 2.6, "lifetime_ps": 56, "percent_of_heat": 2.7}], "heat_capacity_weighted_anharmonic_linewidth_percent_of_frequency": 5.7, "cubic_forces_at_classical_thermal_displacements_percent_of_harmonic": 23, "four_phonon_percent_of_heat_carrying_phonons_scattering": 15, "tunnelling_percent_of_conductivity": 20}, "ground_state": {"method": "r²SCAN", "program": "dft", "energy_above_hull_meV_per_atom": 0, "magnetic_order": "none"}, "notes_on_the_results": {"notes": ["The conductivity would be 15% higher without four-phonon scattering, and unchanged in the relaxation-time approximation.", "Our own correction for the longest sound waves, which phono3py's mesh samples poorly, gives 13% of the conductivity.", "The grains' walls are taken to scatter every phonon. The conductivity in grains includes 0.42 W/(m K) of tunnelling, which was calculated again with the walls' scattering added to the modes' widths. The values by axis within one grain include tunnelling.", "Tunnelling isn't calculated again for the mean values without four-phonon scattering and with one isotope of each element, but is held at 0.41 W/(m K).", "By the fitted force constants, the lowest optical mode at Γ is 82 cm⁻¹, moving the atoms mostly along a, with 81% of its kinetic energy on Ba (52% on Ba1 and 29% on Ba2); and the lowest mode of the waves that double the cell, at the zone-boundary point q = (1, 0, 0) ≡ (0, 1, 0), is 47 cm⁻¹, with 58% of its kinetic energy on Ba (31% on Ba2 and 27% on Ba1), 17% on Sb and 16% on O. A mode can be low because its atoms are heavy, so these shares needn't show which atom is held most loosely.", "At 600 K its phonons are strongly damped. Heat then also shifts their frequencies, which is left out, and can change the value by a third or more.", "A separate calculation of its harmonic spectrum, by frozen waves, found no imaginary mode at its own wavevectors."]}, "run_times": {"this_property": ["Drawing of randomly displaced supercells: 2 s on 4 vCPUs (Intel Xeon).", "r²SCAN single point, 74 runs: from 6 s (70 atoms, 4 k-points) to 17 s (70 atoms, 6 k-points) on 16 vCPUs (AMD EPYC), summing to 13 min.", "r²SCAN single point, 30 runs: from 9 s (42 atoms, 6 k-points) to 26 s (70 atoms, 3 k-points) on 4 vCPUs (AMD EPYC), summing to 8.6 min.", "r²SCAN DFPT permittivity and Born charges with their ground state (14 atoms, 48 k-points, further k-points of its own for the field's response): 14 s on 16 vCPUs (AMD EPYC).", "phono3py and FourPhonon, phonon Boltzmann transport with three-phonon scattering and randomly sampled four-phonon processes, after a fit of force constants to given forces (14 atoms, 486 three-phonon q-points): 4.8 min on 16 vCPUs (AMD EPYC).", "Together these used 5.4 vCPU-hours."]}}